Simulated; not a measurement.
{"formula": "AgMgVCl6", "space_group": "P-31c", "property": "band gap", "method": {"name": "HSE06, without phonons or spin–orbit coupling", "program": "dft", "known_error": "In our tests on 44 magnetic insulators of 3d metals, HSE06 missed the measured gap, mostly an edge of absorption, by 0.7 eV on average, and was usually too wide."}, "notes": ["Whether the gap is direct is judged in the zone of the magnetic cell, which is twice as large as the crystal's primitive cell and folds its bands.", "Excitations within a partly filled d shell can absorb light far below this gap.", "The remaining notes are on the crystal's structure and ground state.", "r²SCAN+U can choose the wrong magnetic order, or give one to a crystal that really has none."], "caution": "The crystal's structure or ground state is in some doubt; see the notes after the results.", "values": {"band_gap_eV": 2.61, "gap_type": "indirect, but nearly direct", "least_direct_gap_eV": 2.63, "sizes_of_the_largest_moments_within_atomic_spheres_μB": {"V": 1.76}}, "structure": {"cell": {"a": 6.298, "c": 11.859}, "sites": [["Ag", "2b", 0, 0, 0], ["Mg", "2c", "1/3", "2/3", 0.25], ["V", "2d", "2/3", "1/3", 0.25], ["Cl", "12i", 0.0119, 0.3621, 0.6349]], "relaxed_in": "r²SCAN+U (U = 1 eV on V)", "starting_structure": "a calculated one from the Alexandria database"}, "ground_state": {"method": "r²SCAN+U", "program": "dft", "energy_above_hull_meV_per_atom": 8, "band_gap_eV": 1.28, "magnetic_order": "antiferromagnetic", "kind_of_order_is_decided_in_this_method": false}, "notes_on_the_results": {"notes": ["The remaining notes are on the crystal's structure and ground state.", "The magnetic order is undecided, since the lowest states are too close to rank with confidence.", "The gap depends on the order: in r²SCAN+U and on the same k-points, another state, with a net moment of 2.0 μB per formula unit, has a gap that is 0.18 eV narrower."]}, "run_times": {"this_property": ["HSE06 single point with band energies (36 atoms, 8 k-points, bands at 5 k-points, spin-polarised): 2.8 min on 32 vCPUs (Intel Xeon)."]}}